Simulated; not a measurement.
{"formula": "MnPO4", "space_group": "C2/c", "property": "lattice thermal conductivity", "of": {"temperature_K": 300}, "method": {"name": "the phonons' Boltzmann equation with three-phonon, four-phonon and isotope scattering but none by spins, and wave-like tunnelling between branches, on forces from r²SCAN+U", "program": "The DFT code, phono3py 4.13 and FourPhonon 1.3, with our own scripts for the force constants", "known_error": "In our test of r²SCAN near 300 K on 44 crystals that are bonded in three dimensions, it lay typically 13% above single crystals' measured values and 50% above polycrystals', and one in ten was off by a factor of 2. None of those was a metal or a magnet, or held hydrogen."}, "notes": ["The crystal is taken as perfectly ordered, and any mixing of its elements on one kind of site, as in a solid solution, would usually lower the conductivity, and greatly if their masses differ widely.", "The conductivity is a mean over directions, for the perfect lattice as it is at 0 K, whether or not that survives to this temperature.", "The force constants were fitted to the forces in 118 randomly displaced supercells, with Born charges found by perturbation theory with PBEsol+U, on the crystal as relaxed in that, with a U of 3.9 eV on Mn.", "The forces are those of the ferromagnetic state that was calculated, at 0 K. Heat that the spins carry is left out, and so is their scattering of phonons. That scattering would lower the lattice's part, above all where the spins are disordered. In our test at 300 K, MnF₂, MnO and MnTe, and NiO and Fe₂O₃ with a U, came out at 0.7 to 1.4 times their measured conductivities, but Cr₂O₃ at 3.4 times.", "The strongest bonds set the cubic forces' share, which says little of a loosely held atom.", "The carriers' medians are weighted by the heat that each mode carries, and that of the free path needn't be the product of the other two. These medians follow whichever modes still carry the heat, so more scattering can raise them.", "The carriers' speed along a direction is only its part that way, and the figures that name no direction are of the mean.", "Branches are counted from the lowest at each wavevector.", "The phonons' mesh has 630 wavevectors, and a listed mode's share of the heat is that of all its equivalent wavevectors together. The modes nearest Γ also stand for the longer waves that the mesh misses, so their shares, and those of the lowest frequencies, depend on the mesh.", "Tunnelling between branches is in the conductivity, and is left out of the shares of the heat and of the medians.", "An element's sites are numbered in the order in which the structure lists them.", "The heat capacity and the diffusivity too are the vibrations' alone.", "Wavevectors q are in the reciprocal axes of the conventional cell.", "The remaining notes are on the crystal's structure and ground state.", "In our tests on oxides, the gap in r²SCAN with a U missed measured ones by 0.5 eV on average, and was about as often too wide as too narrow.", "r²SCAN+U can choose the wrong magnetic order, or give one to a crystal that really has none."], "values": {"conductivity_W_per_m_K": 9.1, "conductivity_by_axis_W_per_m_K": {"a": 10, "b": 9.7, "c": 6.5}, "principal_conductivities_W_per_m_K": [4.5, 9.7, 13], "isotopically_pure_conductivity_W_per_m_K": 9.1, "conductivity_in_100_nm_grains_W_per_m_K": 6.1, "conductivity_by_axis_within_one_100_nm_grain_W_per_m_K": {"a": 7.2, "b": 6.1, "c": 4.5}, "frequency_below_which_heat_is_carried_in_100_nm_grains_cm-1": {"50%": 112, "90%": 319}, "percent_of_heat_by_the_lowest_three_branches_in_100_nm_grains": 61, "lattice_thermal_diffusivity_mm2_per_s": 3.8, "isochoric_heat_capacity_MJ_per_m3_K": 2.43, "heat_carriers": {"median_free_path_nm": 37, "median_speed_km_per_s": 3.8, "median_lifetime_ps": 8.9, "percent_of_heat_capacity_that_carries_half_the_heat": 0.93}, "heat_carriers_along_the_best_direction": {"median_speed_km_per_s": 3.5, "median_lifetime_ps": 7.9, "percent_of_heat_capacity_that_carries_half_the_heat": 0.61}, "heat_carriers_along_the_worst_direction": {"median_speed_km_per_s": 2.0, "median_lifetime_ps": 6.1, "percent_of_heat_capacity_that_carries_half_the_heat": 0.94}, "frequency_below_which_heat_is_carried_cm-1": {"50%": 84, "90%": 255}, "percent_of_heat_by_frequency_cm-1": {"0 to 50": 20, "50 to 100": 41, "100 to 150": 15, "150 to 200": 7, "200 to 250": 7, "250 to 300": 2, "300 to 350": 3, "over 350": 5}, "percent_of_heat_by_branch": {"1": 18, "2": 30, "3": 25, "4": 2, "5": 3, "6": 4, "7 to 36": 18}, "modes_that_carry_the_most_heat": [{"branch": 3, "at": "q = (0, 1/5, 0)", "equivalent_wavevectors": 2, "frequency_cm-1": 56, "speed_km_per_s": 6.4, "lifetime_ps": 39, "percent_of_heat": 3.9}, {"branch": 3, "at": "q = (1/9, 0, 0)", "equivalent_wavevectors": 2, "frequency_cm-1": 60, "speed_km_per_s": 8.6, "lifetime_ps": 24, "percent_of_heat": 3.2}, {"branch": 3, "at": "q = (0, 0, 1/7)", "equivalent_wavevectors": 2, "frequency_cm-1": 47, "speed_km_per_s": 7.3, "lifetime_ps": 30, "percent_of_heat": 3.1}, {"branch": 3, "at": "q = (1/9, 1/5, 0)", "equivalent_wavevectors": 4, "frequency_cm-1": 83, "speed_km_per_s": 7.7, "lifetime_ps": 14, "percent_of_heat": 3.0}, {"branch": 2, "at": "q = (1/9, 0, 0)", "equivalent_wavevectors": 2, "frequency_cm-1": 30, "speed_km_per_s": 4.4, "lifetime_ps": 72, "percent_of_heat": 2.6}, {"branch": 2, "at": "q = (0, 1/5, 0)", "equivalent_wavevectors": 2, "frequency_cm-1": 45, "speed_km_per_s": 5.0, "lifetime_ps": 39, "percent_of_heat": 2.4}, {"branch": 2, "at": "q = (0, 1/5, 1/7)", "equivalent_wavevectors": 4, "frequency_cm-1": 47, "speed_km_per_s": 4.1, "lifetime_ps": 36, "percent_of_heat": 2.3}, {"branch": 2, "at": "q = (1/9, 1/5, −1/7)", "equivalent_wavevectors": 4, "frequency_cm-1": 58, "speed_km_per_s": 4.5, "lifetime_ps": 31, "percent_of_heat": 2.1}], "heat_capacity_weighted_anharmonic_linewidth_percent_of_frequency": 1.6, "cubic_forces_at_classical_thermal_displacements_percent_of_harmonic": 13, "four_phonon_percent_of_heat_carrying_phonons_scattering": 12, "tunnelling_percent_of_conductivity": 4}, "structure": {"cell": {"a": 5.284, "b": 7.711, "c": 6.525, "beta": 95.71}, "sites": [["Mn", "4a", 0, 0, 0], ["P", "4e", 0, 0.3463, 0.25], ["O", "8f", 0.0032, 0.2389, 0.0546], ["O", "8f", 0.2401, 0.4643, 0.2676]], "relaxed_in": "r²SCAN+U (U = 1.7 eV on Mn)", "starting_structure": "a calculated one from the Alexandria database"}, "ground_state": {"method": "r²SCAN+U", "program": "dft", "energy_above_hull_meV_per_atom": 0, "magnetic_order": "ferromagnetic"}, "notes_on_the_results": {"notes": ["The direction of the lowest principal value lies 29° from c.", "The conductivity would be 15% higher without four-phonon scattering, and unchanged in the relaxation-time approximation.", "Our own correction for the longest sound waves, which phono3py's mesh samples poorly, gives 15% of the conductivity.", "The grains' walls are taken to scatter every phonon. The conductivity in grains includes 0.34 W/(m K) of tunnelling, which was calculated again with the walls' scattering added to the modes' widths. The values by axis within one grain include tunnelling.", "Tunnelling isn't calculated again for the mean values without four-phonon scattering and with one isotope of each element, but is held at 0.34 W/(m K).", "By the fitted force constants, the lowest optical mode at Γ is 143 cm⁻¹, with 80% of its kinetic energy on O (55% on O2 and 25% on O1) and 20% on P; and the lowest mode of the waves that double the cell, at q = (0, 0, 1/2), is 85 cm⁻¹, with 41% of its kinetic energy on Mn, 41% on O (24% on O2 and 17% on O1) and 18% on P. A mode can be low because its atoms are heavy, so these shares needn't show which atom is held most loosely.", "A separate calculation of its harmonic spectrum, by frozen waves, found no imaginary mode at its own wavevectors.", "The remaining notes are on the crystal's structure and ground state.", "The gap depends on the magnetic order: on the k-points of the final runs in r²SCAN+U, an order with opposed spins at +5.0 meV per Mn has a gap about 0.4 eV wider than the given order's."]}, "run_times": {"this_property": ["Drawing of randomly displaced supercells: 2 s on 4 vCPUs (Intel Xeon).", "r²SCAN+U single point, 122 runs (spin-polarised): from 10 s (48 atoms, 2×2×2 k-mesh) to 53 s (60 atoms, 12 k-points) on 16 vCPUs, summing to 40 min.", "PBEsol+U single point, 5 runs (12 atoms, spin-polarised): from 6 s (45 k-points, light settings) to 24 s (294 k-points) on 4 vCPUs (AMD EPYC), summing to 54 s.", "PBEsol+U search for the lowest filling of the orbitals, 2 runs (12 atoms, 18 k-points, spin-polarised, light settings): 4 to 5 s each on 4 vCPUs (AMD EPYC).", "PBEsol+U relaxation (12 atoms, 75 k-points, spin-polarised, 6 steps): 8 s on 16 vCPUs (AMD EPYC).", "PBEsol+U single point with band energies, 3 runs (12 atoms, 294 k-points, spin-polarised): from 9 s (bands at 30 k-points) to 13 s (bands at 230 k-points) on 16 vCPUs (AMD EPYC), summing to 33 s.", "PBEsol+U DFPT permittivity and Born charges with their ground state (12 atoms, 160 k-points, further k-points of its own for the field's response, spin-polarised): 36 s on 16 vCPUs (Intel Xeon).", "phono3py and FourPhonon, phonon Boltzmann transport with three-phonon scattering and randomly sampled four-phonon processes, after a fit of force constants to given forces (12 atoms, 630 three-phonon q-points): 4.6 min on 16 vCPUs (AMD EPYC).", "Together these used 12 vCPU-hours."]}}